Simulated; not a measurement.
{"formula": "Sr2CuO2Cl", "space_group": "R-3m", "property": "Bader charges", "method": {"name": "r²SCAN, with Bader's analysis of the density", "program": "our DFT code", "known_error": "In our tests on over 100 crystals, our DFT code's and VASP's mean charges of an element differed by 0.01 e in the median, and by about 0.3 e at most, in perchlorates, where our DFT code's match a calculation with all the electrons."}, "notes": ["A Bader charge is not an oxidation state: in a salt it's usually smaller, and in an alloy it also counts how the atoms share the space.", "Our own script averages the atoms' charges, and gives any maximum of the density on a bond between two like atoms of a non-metal or metalloid to those atoms.", "The remaining notes are on the crystal's structure and ground state.", "r²SCAN puts Cu's and Ag's filled d levels too high, so such a compound's gap is typically 0.8 to 1.5 eV too narrow, and can close."], "structure": {"cell": {"a": 4.012, "c": 27.456}, "sites": [["Sr", "6c", 0, 0, 0.2441], ["Cu", "3a", 0, 0, 0], ["O", "6c", 0, 0, 0.0653], ["Cl", "3b", 0, 0, 0.5]], "relaxed_in": "r²SCAN", "starting_structure": "a measured one from the Crystallography Open Database"}, "values": {"mean_charges_e": {"Sr": 1.59, "Cu": 0.42, "O": -1.38, "Cl": -0.85}, "mean_basin_volumes_Å3": {"Sr": 18.5, "Cu": 23.7, "O": 17.4, "Cl": 32.0}}, "ground_state": {"method": "r²SCAN", "program": "our DFT code", "energy_above_hull_meV_per_atom": 0, "magnetic_order": "none"}, "notes_on_the_results": {"notes": ["The remaining notes are on the crystal's structure and ground state.", "The crystal's relaxation began in space group P3_121 with 18 atoms in the primitive cell, and ended within 0.03 Å of the higher symmetry of space group R-3m."]}, "run_times": {"this_property": ["Our DFT code, r²SCAN single point with Bader charges (6 atoms, 392 k-points): 10 s on 4 vCPUs (AMD EPYC)."]}}